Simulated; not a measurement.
{"title": "The residual resistivity of amorphous Ta48N12O40", "composition, at.%": {"Ta": 47.9, "N": 12.1, "O": 40.0}, "series": ["The residual resistivity of amorphous Ta–N–O with Ta:N about 4:1", "The residual resistivity of amorphous Ta–N–O with about 40 at.% O"], "method": "The Kubo–Greenwood formula, summed by our own script on the levels and velocities of plane-wave PAW DFT in VASP 6.6.1, in r²SCAN, PBEsol and LDA, all on structures that PBEsol relaxed at 520 eV on 2×2×2 k-points. Each method has one self-consistent run on each cell, on 8 other inequivalent k-points, at 400 eV, with a Gaussian smearing of 0.1 eV and the PBE PAW datasets N, O and Ta. The runs have no spin, and no moments were tried. A periodic cell conducts perfectly by itself, so each one's conductivity, as a mean over directions, was summed with an added scattering rate η of 0.1 to 0.5 eV (a Lorentzian's half width), and fitted to 1/(ρ + aη) + cη. The result is the cells' mean ρ, and the extrapolation is our own. The atoms are at rest, so it leaves out phonons, as well as grain boundaries, surfaces, spin–orbit coupling and localisation beyond the cell.", "structures found by": "Three glasses of 140 atoms in a cube were quenched on the learned potential PET-MAD-XS, which has no spin, with every mass set to 40 u. Each random packing was held at 4200 K for 4 ps, cooled to 1260 K at a fixed volume, in 20 ps, and then further at zero pressure. The learned potential PET-MAD relaxed its atoms, and PBEsol then relaxed those and its volume. That is a far faster quench than any real one, and a deposited film may be less dense, differently ordered, partly crystalline or of several phases.", "our tests": "We haven't tested the size of the glass's cell, or the speed of its quench.", "lab check": "This method missed its lab check on glasses. r²SCAN (or PBEsol, for one with moments) was off by a factor of 1.5 on average, where our limit for passing is 1.35, against the measured resistivities of 14 amorphous alloys of transition metals with Si, Al or N. It was too low for 12 of them, and sevenfold too low for the richest in Si. It also put two of Ti with Si in the wrong order, among three pairs that differ only in composition. All were of two elements, only one had N, and none had Cu, Ru, Rh, Ir, B, C, O or two transition metals.", "doubts": ["Some of these results are doubtful; see the notes after them."], "results": {"r²SCAN": {"the residual resistivity, in µΩ·cm": 647, "the same from each cell alone, µΩ·cm": [649, 640, 653], "the same from η of 0.2 to 0.6 eV, µΩ·cm": 609, "states at the Fermi level, per eV and atom": 0.26}, "PBEsol": {"the residual resistivity, in µΩ·cm": 549, "the same from each cell alone, µΩ·cm": [556, 537, 552], "the same from η of 0.2 to 0.6 eV, µΩ·cm": 523, "states at the Fermi level, per eV and atom": 0.3}, "LDA": {"the residual resistivity, in µΩ·cm": 534, "the same from each cell alone, µΩ·cm": [542, 522, 538], "the same from η of 0.2 to 0.6 eV, µΩ·cm": 510, "states at the Fermi level, per eV and atom": 0.31}}, "the methods' range, as % of their mean": 20, "each element's rough share of the states at the Fermi level within the atoms' spheres, in r²SCAN, %": {"Ta": 91, "N": 3, "O": 7}, "the relaxed cells, in PBEsol": {"density, g/cm³": 11.8, "shortest and typical distance from an atom of the first element to the nearest of the second, Å": {"N–N": [2.57, 2.97], "N–O": [2.4, 2.62], "N–Ta": [1.92, 2.02], "O–O": [2.3, 2.55], "O–Ta": [1.83, 1.99], "Ta–Ta": [2.61, 2.81]}}, "the first cell": {"vectors, Å": [[12.27, 0.0, 0.0], [0.0, 12.27, 0.0], [0.0, 0.0, 12.27]], "atoms, Å": [["N", 4.99, 3.47, 2.48], ["N", 10.75, 11.23, 5.14], ["N", 12.06, 11.37, 8.51], ["N", 4.82, 11.64, 5.42], ["N", 8.9, 8.58, 11.31], ["N", 10.42, 2.67, 11.65], ["N", 0.61, 7.6, 8.37], ["N", 3.15, 10.11, 0.52], ["N", 8.29, 8.67, 7.42], ["N", 12.1, 0.46, 2.69], ["N", 4.53, 1.36, 11.58], ["N", 11.28, 0.13, 11.05], ["N", 3.01, 8.54, 3.98], ["N", 1.91, 10.89, 6.91], ["N", 6.61, 5.42, 3.4], ["N", 1.32, 1.14, 6.17], ["N", 2.78, 0.07, 3.29], ["O", 9.18, 3.16, 1.7], ["O", 2.0, 1.5, 12.19], ["O", 7.25, 6.9, 0.89], ["O", 2.32, 4.04, 2.8], ["O", 9.22, 6.64, 9.21], ["O", 5.03, 11.13, 11.15], ["O", 6.31, 4.62, 8.09], ["O", 11.79, 3.04, 2.79], ["O", 9.17, 3.71, 9.53], ["O", 1.55, 6.17, 4.42], ["O", 8.42, 10.84, 8.64], ["O", 9.51, 7.32, 2.3], ["O", 11.71, 2.24, 9.46], ["O", 4.81, 10.65, 8.26], ["O", 9.42, 1.0, 3.56], ["O", 11.07, 6.95, 11.42], ["O", 6.35, 0.29, 9.11], ["O", 7.54, 2.0, 11.26], ["O", 0.71, 3.77, 5.12], ["O", 11.07, 6.03, 7.35], ["O", 2.17, 4.03, 7.62], ["O", 3.3, 7.8, 10.91], ["O", 5.78, 7.03, 10.58], ["O", 2.54, 12.14, 9.69], ["O", 7.84, 11.61, 11.32], ["O", 4.65, 6.45, 0.83], ["O", 3.89, 5.92, 8.49], ["O", 4.24, 5.99, 3.3], ["O", 3.1, 8.71, 8.67], ["O", 9.16, 0.94, 9.35], ["O", 2.19, 6.62, 1.66], ["O", 1.63, 2.77, 10.3], ["O", 10.91, 2.54, 5.12], ["O", 5.02, 7.58, 5.67], ["O", 4.68, 8.72, 1.85], ["O", 6.89, 9.72, 0.86], ["O", 0.16, 5.18, 9.76], ["O", 6.94, 1.83, 1.87], ["O", 7.93, 6.19, 6.78], ["O", 6.6, 2.08, 7.24], ["O", 2.46, 4.42, 0.02], ["O", 4.14, 3.44, 9.56], ["O", 0.1, 5.1, 1.18], ["O", 7.28, 4.28, 0.51], ["O", 5.79, 8.17, 8.06], ["O", 4.88, 4.31, 11.83], ["O", 7.47, 5.07, 10.49], ["O", 8.85, 9.77, 2.27], ["O", 2.31, 7.53, 6.39], ["O", 3.99, 2.36, 7.12], ["O", 4.08, 4.93, 5.9], ["O", 9.12, 3.95, 7.18], ["O", 9.29, 12.14, 1.0], ["O", 11.64, 3.54, 7.51], ["O", 11.08, 1.04, 7.19], ["O", 9.73, 5.13, 0.11], ["Ta", 0.74, 3.69, 8.85], ["Ta", 8.09, 5.65, 4.73], ["Ta", 1.06, 9.91, 0.66], ["Ta", 8.73, 10.23, 0.24], ["Ta", 5.04, 1.7, 1.3], ["Ta", 8.68, 8.35, 3.95], ["Ta", 6.06, 7.07, 2.49], ["Ta", 5.22, 1.42, 5.79], ["Ta", 5.29, 4.07, 4.46], ["Ta", 2.38, 2.73, 5.9], ["Ta", 5.1, 10.55, 0.83], ["Ta", 6.23, 0.46, 10.94], ["Ta", 11.76, 9.36, 8.08], ["Ta", 0.63, 11.16, 10.39], ["Ta", 0.34, 7.08, 0.59], ["Ta", 1.8, 9.38, 5.55], ["Ta", 0.36, 4.85, 3.39], ["Ta", 3.07, 11.9, 11.7], ["Ta", 8.12, 5.14, 8.53], ["Ta", 0.4, 6.92, 6.29], ["Ta", 0.33, 1.65, 4.25], ["Ta", 7.58, 3.09, 5.74], ["Ta", 1.65, 0.63, 1.66], ["Ta", 0.28, 10.87, 3.49], ["Ta", 3.61, 4.72, 1.54], ["Ta", 9.11, 8.83, 9.25], ["Ta", 10.63, 6.48, 3.84], ["Ta", 11.31, 9.08, 5.07], ["Ta", 2.77, 12.06, 5.26], ["Ta", 9.42, 11.22, 3.58], ["Ta", 9.3, 10.35, 6.6], ["Ta", 9.75, 7.42, 6.56], ["Ta", 11.34, 6.84, 9.37], ["Ta", 9.75, 3.39, 3.65], ["Ta", 3.17, 8.0, 0.59], ["Ta", 9.72, 0.87, 5.67], ["Ta", 10.89, 9.01, 2.01], ["Ta", 3.0, 10.18, 2.72], ["Ta", 6.65, 10.07, 7.91], ["Ta", 9.38, 0.88, 11.52], ["Ta", 11.12, 9.13, 11.24], ["Ta", 6.99, 11.26, 5.35], ["Ta", 2.93, 10.66, 8.53], ["Ta", 10.08, 2.37, 8.18], ["Ta", 0.04, 1.82, 11.39], ["Ta", 7.31, 3.74, 2.46], ["Ta", 6.68, 9.74, 3.01], ["Ta", 6.17, 5.69, 11.9], ["Ta", 6.9, 8.12, 6.04], ["Ta", 1.07, 7.88, 3.15], ["Ta", 8.67, 3.66, 11.48], ["Ta", 11.01, 3.74, 1.05], ["Ta", 4.66, 9.59, 4.95], ["Ta", 4.9, 12.0, 3.2], ["Ta", 3.31, 2.25, 3.37], ["Ta", 11.37, 11.8, 0.92], ["Ta", 3.43, 6.81, 4.9], ["Ta", 10.28, 11.37, 9.46], ["Ta", 1.5, 8.47, 10.09], ["Ta", 4.5, 7.47, 9.24], ["Ta", 4.45, 4.15, 7.84], ["Ta", 0.01, 11.84, 6.46], ["Ta", 10.98, 4.53, 5.89], ["Ta", 9.45, 7.15, 0.32], ["Ta", 3.39, 3.02, 11.32], ["Ta", 7.39, 1.29, 3.8], ["Ta", 7.76, 0.56, 7.67]]}, "notes_on_the_results": {"doubts": ["Above about 300 µΩ·cm, localisation and the functionals' too small gaps matter, so the true value may be far higher.", "A relaxation stopped early, with forces of up to 0.20 eV/Å and pressures of up to 0.2 GPa."]}, "run_times": ["melting and quenching, on the learned potential PET-MAD-XS, 3 runs (140 atoms): 1,060 to 1,069 s each on 4 vCPUs (AMD EPYC).", "relaxations with the learned potential PET-MAD, and not DFT, 3 runs (140 atoms): 38 to 61 s each on 4 vCPUs (AMD EPYC).", "PBEsol relaxation, in VASP, 9 runs (140 atoms): 1,074 to 2,533 s each on 32 vCPUs (AMD EPYC, Intel Xeon).", "r²SCAN single point with optical matrix elements, in VASP, 3 runs (140 atoms): 599 to 759 s each on 32 vCPUs (AMD EPYC, Intel Xeon).", "PBEsol single point with optical matrix elements, in VASP, 3 runs (140 atoms): 422 to 521 s each on 32 vCPUs (AMD EPYC, Intel Xeon).", "LDA single point with optical matrix elements, in VASP, 3 runs (140 atoms): 363 to 760 s each on 32 vCPUs (AMD EPYC)."]}